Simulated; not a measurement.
{"material": "amorphous Ti₀.₈Zr₀.₂O₁.₂₂N₀.₅₂ on 4H-SiC", "family": "amorphous insulators on GaN and silicon carbide", "design": {"channel": "4H-SiC", "host": "Ti", "guest": "Zr", "share": 0.2, "nitrogen": 0.3}, "what": "one cell of amorphous Ti₀.₈Zr₀.₂O₁.₂₂N₀.₅₂", "formula": "Ti31Zr8N20O48", "method": "Quenched from the melt with the learned potential PET-MAD, which also gave the vibrations, and relaxed with its cell in r²SCAN (our DFT code). The gap with vibrations is from one snapshot, so its difference from the gap at rest is noisy. A gap is at Γ. It passes over one filled level for every 20 anions, and up to as many empty ones that are spread over fewer than ten atoms. The optical permittivity is from r²SCAN in VASP.", "check_against_measurements": {"summary": "Barriers for holes were compared with 18 photoemission values from three groups, mostly of simple oxides on GaN. A change of insulator within one group's values was 0.63 eV off, against 1.03 eV for predicting no change, but among the metal oxides alone it was hardly better than predicting no change. Barriers for electrons failed the same check (1.6 eV off, no better than no change), and oxynitrides, the interface's own dipole and the other properties are unchecked.", "properties": {"barrier for holes": {"bar": "missed, with an error in a change of 0.63 eV, where 0.5 was allowed and predicting no change gives 1.03", "least_change_taken_as_resolved": "0.65 eV"}}, "failed": {"barrier for electrons": "an error in a change of 1.63 eV, against a bar of 0.50 and 1.60 for predicting no change"}}, "known_limit": "Against 12 measured cases on GaN and SiC, ten of this method's conduction edges were within about 0.8 eV, as often high as low. MgO's was about 3 eV too low, and that of an oxide of Al and Ti 1.5 eV too high. So a change in the barrier for electrons between insulators was no better than predicting none.", "caveats": ["By our own rule, a cell is partly crystallised if its cations' strongest Bragg peak is over half a perfect crystal's. Glassy ones have 0.15 to 0.4 of it, and some lie between.", "The hybrid's gaps of these glasses can miss those of real films by about 2 eV either way. Silica's is 9.9 eV against a measured 8.9 (Afanas'ev and Stesmans, 2000), and MgO's barriers on GaN are 2.3 eV for holes and 0.1 for electrons, against a measured 1.2 and 2.8 (Supardan and colleagues, 2019)."], "quench_ps": 13.8, "partly_crystallised": false, "gap_ev": {"r2scan": 2.345, "hse06": 3.236, "dielectric_dependent_pbe0": 3.334, "dielectric_dependent_pbe0_with_vibrations": 2.999}, "cations": {"Ti": {"anions_around": 5.355, "median_bond_angstrom": 1.955}, "Zr": {"anions_around": 6.25, "median_bond_angstrom": 2.147}}, "largest_force_left_ev_angstrom": 0.04, "structure_from_learned_potential": {"lattice_angstrom": [[11.102, 0.0, 0.0], [0.0, 11.102, 0.0], [0.0, 0.0, 11.102]], "sites_fractional": [["Ti", 0.3941, 0.2083, 0.8807], ["Ti", 0.8625, 0.6566, 0.1932], ["Ti", 0.7884, 0.9139, 0.1709], ["Zr", 0.4973, 0.784, 0.5523], ["N", 0.6772, 0.1176, 0.7933], ["Zr", 0.6873, 0.5508, 0.7312], ["O", 0.6538, 0.3082, 0.1779], ["Ti", 0.362, 0.9717, 0.7222], ["N", 0.7892, 0.7623, 0.0698], ["O", 0.5814, 0.9774, 0.4603], ["O", 0.2148, 0.686, 0.9996], ["Zr", 0.8559, 0.0548, 0.7566], ["O", 0.8829, 0.7712, 0.5496], ["Zr", 0.2427, 0.9032, 0.4016], ["N", 0.3765, 0.3346, 0.7415], ["O", 0.0029, 0.8542, 0.9497], ["O", 0.4468, 0.046, 0.8696], ["O", 0.8023, 0.5067, 0.1538], ["N", 0.9761, 0.5193, 0.6363], ["Ti", 0.313, 0.4309, 0.3173], ["O", 0.309, 0.5499, 0.5799], ["Ti", 0.6853, 0.2977, 0.869], ["N", 0.3975, 0.3745, 0.1585], ["N", 0.3119, 0.0113, 0.2697], ["O", 0.6558, 0.9759, 0.0363], ["Zr", 0.0988, 0.0937, 0.5941], ["Ti", 0.1, 0.6171, 0.3361], ["Ti", 0.1533, 0.506, 0.5693], ["O", 0.8169, 0.6506, 0.8022], ["Ti", 0.0245, 0.3174, 0.3732], ["Ti", 0.169, 0.799, 0.8924], ["N", 0.0752, 0.7245, 0.7602], ["N", 0.5237, 0.2855, 0.958], ["N", 0.6388, 0.8819, 0.2438], ["N", 0.5118, 0.6394, 0.6926], ["O", 0.0272, 0.6552, 0.1749], ["Ti", 0.0276, 0.5605, 0.7954], ["O", 0.8339, 0.0171, 0.3183], ["O", 0.7432, 0.5491, 0.5574], ["Ti", 0.3632, 0.5043, 0.7348], ["Ti", 0.3264, 0.1751, 0.3445], ["O", 0.0314, 0.1583, 0.4193], ["N", 0.25, 0.1163, 0.7133], ["O", 0.9318, 0.2802, 0.2378], ["Ti", 0.1167, 0.5671, 0.0629], ["Ti", 0.5008, 0.2453, 0.1399], ["O", 0.3699, 0.3145, 0.444], ["Ti", 0.4955, 0.9532, 0.302], ["O", 0.9463, 0.1845, 0.6538], ["N", 0.7507, 0.3653, 0.7238], ["Ti", 0.9856, 0.0758, 0.2667], ["O", 0.3627, 0.1483, 0.0667], ["O", 0.2307, 0.5573, 0.21], ["O", 0.6521, 0.7514, 0.4801], ["O", 0.4763, 0.1436, 0.6133], ["Ti", 0.8054, 0.3443, 0.1401], ["Ti", 0.0356, 0.0227, 0.0017], ["O", 0.1592, 0.3152, 0.6062], ["O", 0.5735, 0.7952, 0.918], ["O", 0.9078, 0.0225, 0.1091], ["N", 0.421, 0.8138, 0.3734], ["O", 0.0794, 0.9586, 0.2912], ["O", 0.7738, 0.0018, 0.5889], ["Ti", 0.0303, 0.8077, 0.6194], ["O", 0.6432, 0.4762, 0.9005], ["Ti", 0.8861, 0.5997, 0.514], ["Ti", 0.3388, 0.2336, 0.6039], ["N", 0.3151, 0.8282, 0.8054], ["O", 0.9138, 0.3609, 0.482], ["O", 0.1129, 0.1309, 0.1111], ["O", 0.0034, 0.9556, 0.7002], ["O", 0.2388, 0.2655, 0.9229], ["Ti", 0.1632, 0.3273, 0.7821], ["O", 0.5231, 0.6428, 0.1233], ["Ti", 0.8612, 0.7693, 0.9146], ["Ti", 0.9035, 0.3521, 0.6561], ["O", 0.4906, 0.1435, 0.2785], ["Ti", 0.608, 0.0433, 0.6212], ["N", 0.4263, 0.8678, 0.1269], ["Ti", 0.6147, 0.9763, 0.8775], ["O", 0.9882, 0.5917, 0.9585], ["N", 0.4014, 0.5702, 0.8952], ["N", 0.541, 0.9124, 0.7], ["O", 0.4167, 0.5543, 0.3463], ["Ti", 0.5775, 0.8064, 0.0905], ["O", 0.338, 0.8976, 0.5722], ["O", 0.8445, 0.7915, 0.2918], ["Ti", 0.3121, 0.9924, 0.1033], ["O", 0.9769, 0.109, 0.886], ["O", 0.1203, 0.4031, 0.0683], ["O", 0.204, 0.7521, 0.3079], ["N", 0.2083, 0.2719, 0.2743], ["Zr", 0.3713, 0.6917, 0.2399], ["O", 0.1972, 0.9481, 0.9871], ["N", 0.1888, 0.4968, 0.7707], ["Ti", 0.4517, 0.7236, 0.8305], ["O", 0.7851, 0.9013, 0.845], ["O", 0.0034, 0.3651, 0.8044], ["Ti", 0.2116, 0.2703, 0.1043], ["O", 0.0952, 0.6674, 0.5024], ["O", 0.801, 0.2914, 0.9828], ["N", 0.1428, 0.461, 0.3999], ["Zr", 0.5029, 0.4863, 0.016], ["O", 0.2573, 0.1083, 0.4796], ["O", 0.1046, 0.9216, 0.5194], ["Zr", 0.7566, 0.8878, 0.4374], ["O", 0.9265, 0.5821, 0.3532]]}, "structure_after_r2scan": {"lattice_angstrom": [[11.303, -0.013, -0.463], [-0.013, 10.711, 0.068], [-0.463, 0.068, 11.356]], "sites_fractional": [["Ti", 0.4121, 0.2049, 0.8857], ["Ti", 0.8445, 0.6528, 0.1941], ["Ti", 0.7828, 0.9199, 0.1671], ["Zr", 0.4948, 0.775, 0.5407], ["N", 0.6781, 0.112, 0.7822], ["Zr", 0.6876, 0.5514, 0.7268], ["O", 0.6701, 0.2787, 0.187], ["Ti", 0.3644, 0.9699, 0.7175], ["N", 0.8038, 0.7697, 0.0701], ["O", 0.5672, 0.9695, 0.4632], ["O", 0.2262, 0.6886, 0.0297], ["Zr", 0.8572, 0.0498, 0.749], ["O", 0.882, 0.7626, 0.5327], ["Zr", 0.2383, 0.9063, 0.4058], ["N", 0.3882, 0.3276, 0.7436], ["O", 0.0107, 0.8553, 0.9498], ["O", 0.4598, 0.0427, 0.86], ["O", 0.7632, 0.5096, 0.1377], ["N", 0.976, 0.5313, 0.6378], ["Ti", 0.2964, 0.4364, 0.368], ["O", 0.3101, 0.5289, 0.5623], ["Ti", 0.6899, 0.2933, 0.8678], ["N", 0.414, 0.3808, 0.1135], ["N", 0.311, 0.0162, 0.2769], ["O", 0.6627, 0.9784, 0.0422], ["Zr", 0.0926, 0.0963, 0.5877], ["Ti", 0.0894, 0.6196, 0.3334], ["Ti", 0.1526, 0.5148, 0.5729], ["O", 0.8099, 0.66, 0.802], ["Ti", 0.9852, 0.3468, 0.3859], ["Ti", 0.1856, 0.7988, 0.8983], ["N", 0.0896, 0.7308, 0.7606], ["N", 0.5464, 0.2734, 0.9606], ["N", 0.631, 0.8893, 0.2456], ["N", 0.5078, 0.631, 0.6842], ["O", 0.0065, 0.641, 0.1748], ["Ti", 0.0436, 0.5625, 0.7921], ["O", 0.8323, 0.0172, 0.3195], ["O", 0.7333, 0.5418, 0.5579], ["Ti", 0.3742, 0.502, 0.7285], ["Ti", 0.3415, 0.1783, 0.3545], ["O", 0.0193, 0.1831, 0.4242], ["N", 0.246, 0.1045, 0.7105], ["O", 0.9292, 0.2896, 0.2346], ["Ti", 0.1138, 0.5753, 0.0721], ["Ti", 0.5107, 0.2435, 0.1389], ["O", 0.3748, 0.3116, 0.4674], ["Ti", 0.486, 0.952, 0.3025], ["O", 0.9437, 0.1856, 0.653], ["N", 0.7631, 0.363, 0.7317], ["Ti", 0.9705, 0.0884, 0.277], ["O", 0.3844, 0.1411, 0.0616], ["O", 0.208, 0.5495, 0.2308], ["O", 0.6461, 0.7424, 0.4761], ["O", 0.4593, 0.1179, 0.6197], ["Ti", 0.7981, 0.3433, 0.135], ["Ti", 0.0387, 0.0265, 0.0085], ["O", 0.1569, 0.3086, 0.6119], ["O", 0.5723, 0.7962, 0.9297], ["O", 0.9164, 0.0257, 0.1176], ["N", 0.4091, 0.8069, 0.3676], ["O", 0.0792, 0.9811, 0.3043], ["O", 0.7632, 0.9929, 0.5888], ["Ti", 0.0291, 0.8021, 0.6139], ["O", 0.6404, 0.4708, 0.8831], ["Ti", 0.8692, 0.5832, 0.5078], ["Ti", 0.333, 0.2233, 0.6102], ["N", 0.3197, 0.8294, 0.8126], ["O", 0.8824, 0.3735, 0.4932], ["O", 0.15, 0.1347, 0.0981], ["O", 0.9937, 0.9532, 0.6857], ["O", 0.2575, 0.2669, 0.9186], ["Ti", 0.1745, 0.3259, 0.7803], ["O", 0.5113, 0.65, 0.1272], ["Ti", 0.8716, 0.765, 0.9228], ["Ti", 0.9039, 0.3545, 0.6666], ["O", 0.491, 0.1512, 0.2857], ["Ti", 0.6031, 0.0312, 0.6277], ["N", 0.4109, 0.8759, 0.1316], ["Ti", 0.6281, 0.9711, 0.8784], ["O", 0.9985, 0.6042, 0.9472], ["N", 0.4113, 0.5773, 0.8837], ["N", 0.5454, 0.8948, 0.7061], ["O", 0.4094, 0.549, 0.3401], ["Ti", 0.5554, 0.8198, 0.0991], ["O", 0.3411, 0.8835, 0.5715], ["O", 0.8271, 0.7831, 0.2935], ["Ti", 0.2956, 0.0113, 0.1112], ["O", 0.9754, 0.1075, 0.8875], ["O", 0.1378, 0.4114, 0.049], ["O", 0.188, 0.7579, 0.3005], ["N", 0.2592, 0.2946, 0.2639], ["Zr", 0.3525, 0.6879, 0.23], ["O", 0.1982, 0.952, 0.9808], ["N", 0.2015, 0.5009, 0.7573], ["Ti", 0.4626, 0.7311, 0.8191], ["O", 0.7879, 0.9047, 0.8532], ["O", 0.021, 0.3687, 0.8056], ["Ti", 0.2469, 0.293, 0.0921], ["O", 0.1033, 0.6707, 0.4986], ["O", 0.8052, 0.2863, 0.9854], ["N", 0.1256, 0.4523, 0.4112], ["Zr", 0.5177, 0.4965, 0.0112], ["O", 0.247, 0.1104, 0.4759], ["O", 0.1077, 0.9179, 0.5241], ["Zr", 0.7431, 0.8828, 0.4324], ["O", 0.9194, 0.5594, 0.3501]]}, "run_times": ["r²SCAN and HSE06 on the channel's crystal in our DFT code (8 atoms): 8 s on 16 vCPUs (Intel Xeon).", "melt, quench and vibrations of the glass with PET-MAD, 6 runs (107 atoms): 1,417 to 2,162 s each on 4 vCPUs (AMD EPYC).", "r²SCAN relaxation of the glass in our DFT code, 6 runs (107 atoms): 285 to 845 s each on 16 vCPUs (Intel Xeon).", "levels of the glass in our DFT code, once with HSE06 and twice with dielectric-dependent PBE0, 6 runs (107 atoms): 449 to 634 s each on 16 vCPUs (Intel Xeon).", "melt and quench of the insulator on the channel with PET-MAD, 10 runs (277 atoms): 744 to 2,026 s each on 16 vCPUs (AMD EPYC).", "r²SCAN relaxation of the stack in our DFT code, 10 runs (373 atoms): 238 to 702 s each on 16 vCPUs (Intel Xeon)."]}